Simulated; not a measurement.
{"material": "amorphous SiO₂/largely crystalline HfO₂ with an oxide layer of 75% Tb and 25% Sc", "family": "dipole layers between amorphous silica and largely crystalline hafnia", "design": {"dopant": "Sc", "codopant": "Tb", "share": 75}, "added_cations_1e14_per_cm2": {"Sc": 1.81, "Tb": 5.44}, "method": "Learned potentials made this structure. NEP89 quenched the two films, and PET-MAD relaxed them, and then, with every mass set to 25 u, melted the middle of the stack at 5000 K, held it at 3200 K for 4.5 ps, cooled it to 1400 K in 9 ps and then to 100 K, and relaxed it. r²SCAN in our DFT code at 500 eV (PAW, Γ point, dipole correction) then relaxed it for up to 12 steps, towards 0.12 eV/Å. Atoms tagged 0 stayed where the potentials put them, and those tagged 2 moved as one body. The undoped stacks' and crystalline oxides' values were calculated beforehand in our DFT code, with the same PAW files. A threshold shift is the vacuum step of a blank, which is the same stack with a layer of HfO₂, less this stack's. The learned potential is poor for open 4f shells, so it melted Y in place of Tb, and only the DFT relaxation tells the two apart. There Tb is trivalent, with its 4f electrons held in the core, so their levels are left out of the gap.", "check_against_measurements": "This method missed its check: for six elements, differences between mean shifts were 0.32 V off, where 0.25 was allowed and predicting no change gives 0.44. That supports a large change's direction, and not its size. The other quantities are unchecked. Measured with Sc alone, in other stacks: −0.05 V for a whole film of its oxide, with fixed charge taken out (Adachi et al., ECS Transactions 11(4), 157, 2007). No measured shift was compared for Tb.", "limits": "There is no silicon channel, gate metal or fixed charge, and the layer was put at the interface by hand. The potentials have no explicit long-range electrostatics. PET-MAD's energies favour large dipoles more than r²SCAN's do, so it probably exaggerates differences between layers. The slab's free faces can set its gap. The melt's height is fixed by an assumed volume for each oxide, which the added thickness mostly repeats.", "note": "This is one small glass. Its step scatters from glass to glass by 0.6 to 1.2 V, depending on the layer, so only the mean of many is a prediction. A state's shares are as our DFT code divides it among the atoms, and another division would give other shares.", "caution": "Some of these results are doubtful; see the notes after them.", "zero_of_the_shifts": "The blank only adds HfO₂ to HfO₂, which should shift nothing, yet its vacuum step lies 0.26 ± 0.05 V from that of the stack with no layer, for an unknown cause. So the zero of these shifts is unsure by about that much, and those from the blank were mostly more negative than the measured ones. This layer's mean shift is negative from the blank and positive from the stack with no layer, so the calculation doesn't show which way it moves a threshold.", "threshold_shift_of_all_cells_V": {"mean": -0.254, "standard_error": 0.078, "cells": 127, "mean_from_the_stack_with_no_layer": 0.014}, "r2SCAN": {"vacuum_step_hafnia_less_silica_eV": -1.658, "slab_gap_eV": 3.821, "highest_filled_state_shares": {"Si": 0.04, "O": 0.95, "Hf": 0.0, "Tb": 0.01, "Sc": 0.0}, "lowest_empty_state_shares": {"Si": 0.0, "O": 0.42, "Hf": 0.53, "Tb": 0.0, "Sc": 0.05}, "threshold_shift_V": 0.118, "largest_force_left_eV_per_angstrom": 0.117, "dopants": {"Sc": {"effective_coordination_number": 4.43, "oxygen_bond_angstrom": 2.054, "share_of_its_oxygens_on_Si": 0.56, "share_of_its_oxygens_on_Hf": 0.44}, "Tb": {"effective_coordination_number": 5.22, "oxygen_bond_angstrom": 2.29, "share_of_its_oxygens_on_Si": 0.58, "share_of_its_oxygens_on_Hf": 0.42}}, "Si_O_Si_bridges": 39, "oxygens_on_one_Si": 18, "O_O_bonds": 0}, "structure_from_the_learned_potentials": {"cell_angstrom": [10.5, 10.5, 29.0], "elements": "Si O Si O O O O Si Si Si O Si Si O O O O O Si O O O Si Si O O Si O O Si Si O Si O O O O O Si O O Si O O O O O Si Si O O O O Si Si O O O O O O Si Si O O O O Si O Si O O O Hf Hf O Hf Hf O Hf Hf O O O O O O O O O Hf Hf Hf O O O O O O O Hf Hf Hf Hf O O O O Hf O O O Hf O O Hf O O O O O Hf O O O O O Hf O O O O Hf O Hf Hf Hf Hf O O O O O Hf Tb O O O O Sc O Tb Tb Tb O O O O O Tb Tb O O Sc", "tags": "11111001000011011001110101010110000100111000010100101100000111001011101122211121121121111122211112121112121211111212221211212212111211111211122111111111111111111111", "positions_angstrom": [[6.428, 6.694, 9.679], [1.093, 8.949, 11.165], [5.092, 4.155, 14.662], [2.692, 2.712, 11.856], [7.369, 0.255, 9.99], [4.228, 0.771, 5.972], [3.615, 0.023, 8.327], [0.127, 5.146, 9.571], [8.544, 1.323, 6.088], [1.654, 8.799, 6.593], [7.317, 7.693, 6.07], [6.32, 3.353, 6.125], [8.008, 4.135, 10.542], [7.005, 2.986, 10.046], [10.498, 6.438, 8.514], [7.117, 5.549, 10.697], [9.204, 4.335, 9.493], [3.289, 8.769, 6.424], [4.272, 9.977, 6.942], [6.506, 7.898, 10.794], [0.362, 0.586, 12.324], [8.605, 3.997, 12.037], [1.027, 1.058, 5.804], [5.64, 2.964, 9.153], [3.034, 5.487, 7.989], [4.523, 2.056, 9.878], [7.544, 6.204, 6.712], [9.391, 6.746, 14.034], [8.376, 9.32, 7.953], [2.579, 2.682, 13.482], [7.586, 10.416, 11.585], [3.107, 3.1, 7.099], [0.102, 6.146, 6.934], [7.594, 2.522, 5.54], [7.888, 10.376, 5.673], [8.887, 9.408, 11.702], [9.104, 5.886, 6.405], [1.35, 9.315, 8.134], [3.292, 1.55, 10.845], [9.933, 0.138, 9.737], [0.379, 5.798, 11.0], [2.081, 4.222, 7.634], [1.308, 1.248, 7.409], [0.946, 4.78, 6.626], [2.177, 1.953, 5.026], [3.143, 5.728, 10.658], [8.712, 1.345, 7.733], [5.544, 8.345, 12.095], [7.343, 9.203, 6.673], [6.665, 4.953, 6.132], [3.95, 8.265, 12.074], [1.139, 9.95, 5.546], [4.908, 6.924, 9.189], [3.941, 5.626, 9.306], [8.544, 0.18, 8.857], [5.803, 9.532, 7.064], [6.145, 2.661, 7.603], [0.892, 7.412, 6.284], [7.179, 6.339, 8.291], [7.89, 1.199, 12.526], [1.226, 4.028, 9.025], [10.37, 9.997, 11.209], [2.012, 0.276, 8.521], [4.918, 3.121, 5.288], [6.252, 4.651, 13.71], [10.025, 1.533, 5.444], [2.013, 1.07, 9.918], [0.376, 7.203, 14.357], [5.056, 4.451, 9.204], [3.613, 2.255, 5.798], [6.093, 7.466, 13.375], [6.244, 9.842, 12.342], [2.081, 9.582, 22.125], [9.087, 7.91, 23.256], [0.348, 5.474, 21.647], [1.999, 1.555, 19.135], [9.096, 2.558, 21.039], [9.071, 2.356, 16.897], [9.096, 4.484, 22.153], [3.907, 5.504, 17.803], [5.572, 7.925, 19.57], [7.338, 6.665, 23.384], [7.555, 3.746, 17.078], [7.426, 0.958, 20.827], [5.585, 1.518, 22.83], [5.55, 9.738, 18.378], [7.093, 6.244, 19.679], [2.303, 4.388, 17.516], [0.33, 3.571, 20.578], [5.649, 1.662, 19.168], [3.828, 0.183, 22.663], [7.329, 0.182, 22.674], [5.584, 7.919, 23.249], [1.119, 3.13, 14.077], [3.821, 3.546, 20.624], [7.439, 8.764, 19.821], [3.401, 8.74, 15.338], [3.839, 9.105, 23.966], [3.807, 6.242, 19.731], [9.088, 1.514, 22.846], [1.795, 8.458, 16.419], [5.733, 2.586, 17.334], [3.825, 0.378, 18.87], [3.848, 5.477, 21.646], [3.894, 1.641, 17.221], [2.086, 1.518, 22.828], [10.387, 7.715, 17.482], [2.076, 7.011, 21.449], [7.154, 5.592, 17.735], [3.848, 1.025, 20.835], [0.314, 8.95, 19.855], [2.412, 7.035, 17.746], [2.067, 2.57, 21.022], [5.598, 4.491, 22.143], [9.101, 1.65, 18.949], [0.326, 0.18, 22.673], [5.578, 7.01, 21.443], [3.837, 6.663, 23.386], [7.194, 1.178, 17.033], [0.333, 9.1, 23.974], [1.537, 7.383, 13.281], [9.233, 7.703, 19.334], [7.327, 9.103, 23.974], [4.847, 5.274, 15.869], [2.097, 4.488, 22.144], [0.338, 6.659, 23.393], [7.355, 3.54, 20.612], [7.352, 5.475, 21.645], [0.242, 1.03, 20.852], [5.604, 2.684, 15.268], [3.617, 3.815, 14.074], [5.586, 9.583, 22.114], [7.326, 0.147, 18.903], [5.417, 4.32, 18.339], [0.342, 0.344, 18.859], [0.514, 5.635, 17.517], [5.583, 2.61, 21.065], [2.083, 7.914, 23.254], [8.904, 9.597, 18.006], [7.557, 6.976, 16.301], [2.08, 9.688, 18.039], [9.09, 7.007, 21.448], [9.081, 9.578, 22.128], [2.069, 7.879, 19.612], [6.924, 0.941, 14.533], [3.736, 0.377, 11.798], [9.071, 5.817, 18.268], [8.809, 1.933, 14.951], [0.594, 6.245, 19.638], [8.819, 8.55, 16.147], [3.76, 8.923, 19.906], [5.599, 7.878, 15.531], [9.797, 2.367, 13.052], [7.694, 5.961, 12.942], [10.4, 3.831, 16.811], [0.291, 1.113, 16.948], [0.239, 8.764, 15.052], [1.076, 6.432, 15.637], [7.169, 9.436, 15.332], [1.902, 2.48, 16.349], [2.5, 9.774, 13.077], [5.392, 7.045, 17.735], [2.778, 1.273, 14.297], [1.889, 7.043, 11.371]]}, "structure_after_r2SCAN": {"cell_angstrom": [10.5, 10.5, 29.0], "elements": "Si O Si O O O O Si Si Si O Si Si O O O O O Si O O O Si Si O O Si O O Si Si O Si O O O O O Si O O Si O O O O O Si Si O O O O Si Si O O O O O O Si Si O O O O Si O Si O O O Hf Hf O Hf Hf O Hf Hf O O O O O O O O O Hf Hf Hf O O O O O O O Hf Hf Hf Hf O O O O Hf O O O Hf O O Hf O O O O O Hf O O O O O Hf O O O O Hf O Hf Hf Hf Hf O O O O O Hf Tb O O O O Sc O Tb Tb Tb O O O O O Tb Tb O O Sc", "tags": "11111001000011011001110101010110000100111000010100101100000111001011101122211121121121111122211112121112121211111212221211212212111211111211122111111111111111111111", "positions_angstrom": [[6.43, 6.681, 9.671], [1.089, 8.927, 11.104], [5.109, 4.152, 14.577], [2.663, 2.706, 11.814], [7.351, 0.226, 9.965], [4.228, 0.771, 5.972], [3.615, 0.023, 8.327], [0.119, 5.135, 9.557], [8.544, 1.323, 6.088], [1.654, 8.799, 6.593], [7.317, 7.693, 6.07], [6.32, 3.353, 6.125], [8.008, 4.117, 10.514], [7.001, 2.964, 10.041], [10.498, 6.438, 8.514], [7.119, 5.525, 10.662], [9.199, 4.32, 9.458], [3.289, 8.769, 6.424], [4.272, 9.977, 6.942], [6.527, 7.859, 10.815], [0.38, 0.533, 12.315], [8.617, 4.0, 12.002], [1.027, 1.058, 5.804], [5.642, 2.968, 9.141], [3.034, 5.487, 7.989], [4.5, 2.086, 9.845], [7.544, 6.204, 6.712], [9.382, 6.828, 14.008], [8.376, 9.32, 7.953], [2.58, 2.709, 13.436], [7.597, 10.39, 11.549], [3.107, 3.1, 7.099], [0.102, 6.146, 6.934], [7.594, 2.522, 5.54], [7.888, 10.376, 5.673], [8.888, 9.37, 11.679], [9.104, 5.886, 6.405], [1.35, 9.315, 8.134], [3.292, 1.557, 10.816], [9.924, 0.151, 9.745], [0.367, 5.783, 10.99], [2.081, 4.222, 7.634], [1.308, 1.248, 7.409], [0.946, 4.78, 6.626], [2.177, 1.953, 5.026], [3.151, 5.706, 10.639], [8.712, 1.345, 7.733], [5.537, 8.341, 12.08], [7.343, 9.203, 6.673], [6.665, 4.953, 6.132], [3.949, 8.274, 12.015], [1.139, 9.95, 5.546], [4.907, 6.931, 9.195], [3.957, 5.618, 9.293], [8.544, 0.18, 8.857], [5.803, 9.532, 7.064], [6.145, 2.661, 7.603], [0.892, 7.412, 6.284], [7.179, 6.339, 8.291], [7.922, 1.188, 12.448], [1.224, 4.023, 9.021], [10.369, 9.968, 11.188], [2.012, 0.276, 8.521], [4.918, 3.121, 5.288], [6.27, 4.655, 13.63], [10.025, 1.533, 5.444], [2.005, 1.065, 9.915], [0.402, 7.2, 14.289], [5.089, 4.468, 9.184], [3.613, 2.255, 5.798], [6.062, 7.47, 13.369], [6.264, 9.828, 12.329], [2.064, 9.525, 22.008], [9.07, 7.853, 23.138], [0.331, 5.417, 21.53], [1.976, 1.529, 18.999], [9.08, 2.501, 20.925], [9.06, 2.333, 16.8], [9.08, 4.427, 22.036], [3.904, 5.462, 17.701], [5.556, 7.883, 19.466], [7.321, 6.608, 23.266], [7.542, 3.717, 16.973], [7.407, 0.895, 20.707], [5.568, 1.461, 22.713], [5.533, 9.69, 18.242], [7.062, 6.188, 19.58], [2.292, 4.363, 17.429], [0.311, 3.515, 20.471], [5.64, 1.607, 19.058], [3.811, 0.126, 22.545], [7.312, 0.125, 22.557], [5.568, 7.862, 23.132], [1.132, 3.163, 14.048], [3.805, 3.496, 20.513], [7.429, 8.718, 19.676], [3.423, 8.769, 15.266], [3.823, 9.048, 23.848], [3.796, 6.2, 19.625], [9.071, 1.457, 22.728], [1.828, 8.428, 16.334], [5.726, 2.553, 17.237], [3.804, 0.342, 18.753], [3.831, 5.42, 21.528], [3.904, 1.584, 17.115], [2.07, 1.461, 22.71], [10.388, 7.667, 17.382], [2.059, 6.954, 21.332], [7.153, 5.552, 17.645], [3.823, 0.98, 20.716], [0.308, 8.893, 19.762], [2.434, 7.003, 17.636], [2.051, 2.512, 20.902], [5.581, 4.434, 22.025], [9.08, 1.628, 18.85], [0.31, 0.123, 22.556], [5.561, 6.953, 21.326], [3.82, 6.606, 23.269], [7.188, 1.15, 16.925], [0.316, 9.043, 23.857], [1.564, 7.375, 13.222], [9.235, 7.663, 19.218], [7.31, 9.046, 23.857], [4.871, 5.246, 15.799], [2.08, 4.431, 22.027], [0.321, 6.602, 23.275], [7.339, 3.485, 20.505], [7.336, 5.418, 21.528], [0.229, 0.973, 20.731], [5.598, 2.678, 15.176], [3.64, 3.833, 13.978], [5.57, 9.526, 21.996], [7.312, 0.103, 18.775], [5.402, 4.271, 18.253], [0.302, 0.289, 18.742], [0.507, 5.59, 17.416], [5.566, 2.558, 20.955], [2.067, 7.857, 23.137], [8.953, 9.593, 17.922], [7.583, 6.994, 16.283], [2.057, 9.654, 17.945], [9.074, 6.95, 21.33], [9.064, 9.521, 22.011], [2.064, 7.827, 19.508], [6.916, 0.93, 14.442], [3.775, 0.39, 11.759], [9.066, 5.767, 18.201], [8.808, 1.932, 14.861], [0.61, 6.185, 19.523], [8.861, 8.526, 16.029], [3.748, 8.886, 19.795], [5.607, 7.921, 15.517], [9.833, 2.371, 12.986], [7.701, 5.998, 12.876], [10.386, 3.8, 16.713], [0.257, 1.067, 16.84], [0.304, 8.771, 14.973], [1.083, 6.396, 15.548], [7.213, 9.431, 15.262], [1.889, 2.435, 16.283], [2.481, 9.785, 13.027], [5.381, 7.003, 17.644], [2.765, 1.295, 14.244], [1.894, 7.032, 11.319]]}, "notes_on_the_results": {"known_limit": "Where our DFT code holds a lanthanide's 4f shell in the core, it uses pslibrary's PAW files with an added f projector. That projector was set by agreement with VASP, so a repeat in VASP isn't wholly independent. "}, "run_times": ["melt and quench of 2 cells with the learned potential PET-MAD, 64 runs (164 atoms): 1,965 to 4,419 s each on 4 vCPUs (AMD EPYC, Intel Xeon).", "r²SCAN relaxation in our DFT code, 128 runs (164 atoms): 109 to 863 s each on 16 vCPUs (AMD EPYC, Intel Xeon).", "HSE06 single point in our DFT code, 4 runs (164 atoms): 542 to 845 s each on 16 vCPUs (AMD EPYC, Intel Xeon)."]}